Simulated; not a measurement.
{"formula": "Ag7Al", "space_group": "P4/mmm", "property": "orbital make-up of the electronic states", "method": {"name": "r²SCAN, with Löwdin's projections of the states", "program": "our DFT code", "known_error": "In our tests on 61 crystals, our DFT code and VASP agreed within 0.05 eV on a centre and 1 point on a share nine times in ten, but another choice of orbitals often changes a share by 10 to 60% of itself, and typically moves a centre by 0.1 eV, or by 0.3 for an early metal's d and 0.7 for a metal's p."}, "notes": ["Our DFT code projects the states on free atoms' orbitals, made orthogonal by Löwdin's method, and our own script averages over energy, so counts and shares are approximate.", "A shell's centre is the mean energy of the middle 80% of its filled states, over all its element's atoms, and its marks are the means around their 10% and 90% points. Its count includes its share of the bonds, so a formally empty shell has one too.", "Energies are from the Fermi level, and states are counted down to −12 eV, or −17 for Al 3p. A shell may have gaps between its marks, so its centre is a mean and needn't be a level. Weight in a distant band can pull a mark far out, and the centre too.", "Densities of states are of both spins, and are converged to about 5%, except beside narrow peaks and in dips. Those at the Fermi level are averaged over about 0.1 eV, so beside a steep edge they take in its tail."], "caution": "Some of these results are doubtful; see the notes after them.", "values": {"filled_shells": {"Ag 4d": {"electrons_per_atom": 9.8, "centre_eV": -5.0, "lower_mark_eV": -6.4, "upper_mark_eV": -3.6}, "Al 3p": {"electrons_per_atom": 2.6, "centre_eV": -3.53, "lower_mark_eV": -6.7, "upper_mark_eV": -0.5}}, "states_at_the_fermi_level_per_eV_per_atom": 0.27, "mean_states_per_eV_per_atom_in_ranges_from_the_fermi_level": {"−1.5 to 0 eV": 0.26, "−0.3 to 0 eV": 0.28, "0 to 0.3 eV": 0.27, "0 to 1.5 eV": 0.27}, "shares_at_the_fermi_level_percent": {"Al 3p": 25, "Ag 4d": 15, "the rest": 60}, "states_at_the_fermi_level_per_eV_per_atom_of_its_element": {"Ag 4d": 0.046, "Al 3p": 0.55}}, "structure": {"cell": {"a": 4.091, "c": 8.112}, "sites": [["Ag", "1a", 0, 0, 0], ["Ag", "1b", 0, 0, 0.5], ["Ag", "1c", 0.5, 0.5, 0], ["Ag", "4i", 0, 0.5, 0.2556], ["Al", "1d", 0.5, 0.5, 0.5]], "relaxed_in": "r²SCAN", "starting_structure": "a calculated one from the Alexandria database"}, "ground_state": {"method": "r²SCAN", "program": "our DFT code", "energy_above_hull_meV_per_atom": 25, "magnetic_order": "none"}, "notes_on_the_results": {"notes": ["Within 1.5 eV of the Fermi level the density of states, per eV and atom and averaged over about 0.1 eV, is highest (0.29) at +1.05 eV. Within 1.5 eV of the Fermi level it is lowest (0.20) at −1.25 eV.", "The rest of the states lies in shells that aren't named, such as most elements' outer s, or in no orbital, as between the atoms. At the Fermi level it is so large that the named shells are a poor description. Most metals' empty p shells aren't projected on, so their neighbours' counts and shares take in part of that weight."]}, "run_times": {"this_property": ["Our DFT code, r²SCAN single point with density of states (8 atoms, 405 k-points, 2,048-point k-mesh for the density of states): 17 s on 16 vCPUs (Intel Xeon)."]}}